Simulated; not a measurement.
{"formula": "LiBr", "space_group": "Fm-3m", "property": "relaxed structure and ground state", "method": {"name": "PBEsol", "program": "VASP 6.6.1", "in_general": "The crystal is relaxed with density functional theory in VASP, a plane-wave PAW code, using PBEsol, a GGA functional, with spin. DFT starts from a learned potential's guess (PET-MAD or PET-OMat) where that lies near the starting structure, and from the starting structure too where the guess goes far. A few collinear magnetic orders are tried wherever a moment survives, and the relaxation keeps the starting symmetry unless such an order lowers it. All this is at 0 K, for perfectly ordered crystals, without zero-point energy, spin–orbit coupling, a Hubbard U or long-range dispersion forces. VASP gives the energies, forces and stresses, and our own optimiser moves the atoms and the cell, with the stress corrected for the finite cutoff."}, "structure": {"cell": {"a": 5.41}, "sites": [["Li", "4a", 0, 0, 0], ["Br", "4b", 0.5, 0.5, 0.5]], "relaxed_in": "PBEsol", "starting_structure": "a measured one from the Crystallography Open Database", "before_relaxation": {"space_group": "Fm-3m", "cell": {"a": 5.501}, "sites": [["Li", "4a", 0, 0, 0], ["Br", "4b", 0.5, 0.5, 0.5]]}}, "values": {"volume_Å3_per_atom": 19.8, "density_g_per_cm3": 3.64, "formation_energy_eV_per_atom": -1.558, "band_gap_eV": 4.96, "least_direct_gap_eV": 4.96, "magnetic_order": "none"}, "measured": ["Measured at an unlisted temperature: a = 5.501 Å (Wyckoff, Crystal Structures, volume 1, 1963; COD 9008664). The relaxed volume is 4.9% smaller."], "notes_on_the_results": {"notes": ["Relaxed LiBr: space group Fm-3m, 2 atoms in the primitive cell, 19.80 Å³ per atom, 3.64 g/cm³", "Neighbours: Li has 6 Br at 2.71 Å [LiBr₆ octahedron]. Br has 6 Li at 2.71 Å. The shortest Li–Li distance is 3.83 Å.", "Formation energy: −1.558 eV per atom, from bcc Li (space group Im-3m) and solid Br₂ (space group Cmce).", "Magnetism: no moments survive from a start with parallel spins.", "Band gap (PBEsol): 4.96 eV, direct, at Γ. The valence bands are as high at a point near k = (0.18, 0.18, 0), to within 0.01 eV. Here k is in the reciprocal axes of the conventional cell."]}, "run_times": {"this_calculation": ["VASP, PBEsol single point, 2 runs (2 atoms): 4 s (8×8×8 k-mesh) and 5 s (5×5×5 k-mesh, spin-polarised, light settings) on 16 vCPUs (AMD EPYC).", "The learned potential PET-OMat, finite-difference Hessian to precondition DFT's relaxation (2 atoms): 10 s on 4 vCPUs (AMD EPYC).", "VASP, PBEsol relaxation (2 atoms, 5×5×5 k-mesh, 3 steps): 7 s on 16 vCPUs (AMD EPYC).", "VASP, PBEsol single point with band energies (2 atoms, 6×6×6 k-mesh, bands at 77 k-points): 8 s on 16 vCPUs (AMD EPYC).", "Together these used 7.1 vCPU-minutes."]}}